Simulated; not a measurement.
{"formula": "Ti2InC", "space_group": "P6_3/mmc", "property": "formation and cohesive energy", "units": {"formation energy": "eV per atom", "cohesive energy": "eV per atom"}, "notes": ["These energies are for 0 K, without zero-point motion, and without spin–orbit coupling unless their method names it.", "The starting structure is a calculated one from the Materials Project, with 8 atoms in the primitive cell.", "A method without structure_from relaxed the crystal itself. Its time sums all of its runs on this crystal, with any search of magnetic orders. A method with structure_from starts from that ground state, whose runs its time leaves out, and so does one with relaxed_again_from, which then relaxes the crystal by its own method. Runs on elements and free atoms, which many crystals share, are mostly left out too. Machines differ, so like runs' times can differ severalfold. K-points are counted before symmetry."], "calculated": {"the local density approximation": [{"method": "LDA", "program": "our DFT code", "notes": ["Its PAW files were made for PBE, and in tests two programs' LDA formation energies typically differed by 0.01 eV per atom, and by 0.02 in oxides."], "values": {"formation energy": -0.773}, "vCPU_hours": 0.048, "longest_run": "Our DFT code, LDA single point (8 atoms, 1,024 k-points): 9 s on 4 vCPUs (Intel Xeon)"}], "GGAs": [{"method": "BLYP", "program": "our DFT code", "values": {"formation energy": -0.622}, "vCPU_hours": 0.049, "longest_run": "Our DFT code, BLYP relaxation (8 atoms, 432 k-points, 6 steps): 9 s on 4 vCPUs (AMD EPYC)"}, {"method": "PBE", "program": "our DFT code", "values": {"formation energy": -0.687}, "vCPU_hours": 0.049, "longest_run": "Our DFT code, PBE single point (8 atoms, 128 k-points, spin-polarised): 8 s on 4 vCPUs (Intel Xeon)"}, {"method": "PBEsol", "program": "our DFT code", "values": {"formation energy": -0.752}, "vCPU_hours": 0.056, "longest_run": "Our DFT code, PBEsol relaxation (8 atoms, 432 k-points, 6 steps): 11 s on 4 vCPUs (Intel Xeon)"}, {"method": "revPBE", "program": "our DFT code", "values": {"formation energy": -0.658}, "vCPU_hours": 0.057, "longest_run": "Our DFT code, revPBE single point with band energies (8 atoms, 441 k-points, bands at 164 k-points): 11 s on 4 vCPUs (Intel Xeon)"}, {"method": "RPBE", "program": "our DFT code", "values": {"formation energy": -0.648}, "vCPU_hours": 0.052, "longest_run": "Our DFT code, RPBE single point (8 atoms, 1,024 k-points): 11 s on 4 vCPUs (Intel Xeon)"}], "GGAs with dispersion forces": [{"method": "BEEF-vdW", "program": "VASP 6.6.1", "values": {"formation energy": -0.642}}, {"method": "optB86b-vdW", "program": "VASP 6.6.1", "values": {"formation energy": -0.742}}, {"method": "optB88-vdW", "program": "VASP 6.6.1", "values": {"formation energy": -0.725}}, {"method": "PBE+D3", "program": "our DFT code", "values": {"formation energy": -0.715}, "vCPU_hours": 0.057, "longest_run": "Our DFT code, PBE+D3 single point (8 atoms, 1,024 k-points): 10 s on 4 vCPUs (Intel Xeon)", "notes_on_the_results": {"notes": ["Its formation energy is from ω-Ti (space group P6/mmm; PBE+D3 puts this form 15 meV per atom lower than hcp Ti), fcc In (space group Fm-3m, not its usual form) and graphite (space group P6_3/mmc)."]}}, {"method": "rev-vdW-DF2", "program": "VASP 6.6.1", "values": {"formation energy": -0.733}}, {"method": "revPBE+D3", "program": "our DFT code", "values": {"formation energy": -0.72}, "vCPU_hours": 0.051, "longest_run": "Our DFT code, revPBE+D3 relaxation (8 atoms, 432 k-points, 7 steps): 9 s on 4 vCPUs (AMD EPYC)", "notes_on_the_results": {"notes": ["Its formation energy is from ω-Ti (space group P6/mmm; revPBE+D3 puts this form 19 meV per atom lower than hcp Ti), fcc In (space group Fm-3m, not its usual form) and graphite (space group P6_3/mmc)."]}}, {"method": "rVV10", "program": "VASP 6.6.1", "values": {"formation energy": -0.623}, "notes_on_the_results": {"notes": ["Its formation energy is from hcp Ti (space group P6_3/mmc), fcc In (space group Fm-3m, not its usual form) and graphite (space group P6_3/mmc)."]}}, {"method": "vdW-DF-cx", "program": "VASP 6.6.1", "values": {"formation energy": -0.765}}, {"method": "vdW-DF2", "program": "VASP 6.6.1", "values": {"formation energy": -0.541}}, {"method": "vdW-DF3-opt2", "program": "VASP 6.6.1", "values": {"formation energy": -0.737}}], "meta-GGAs": [{"method": "LAK", "program": "VASP 6.6.1", "values": {"formation energy": -0.697}, "notes_on_the_results": {"notes": ["Its formation energy is from ω-Ti (space group P6/mmm, ferrimagnetic in LAK, unlike the real metal; LAK puts this form 16 meV per atom lower than hcp Ti), tetragonal In (space group I4/mmm) and graphite (space group P6_3/mmc)."]}}, {"method": "MS2", "program": "VASP 6.6.1", "values": {"formation energy": -0.743}}, {"method": "revTPSS", "program": "VASP 6.6.1", "notes": ["In our tests this functional took one or more elements, which it isn't run on, to energies that seem too low by over 0.1 eV per atom. A compound could do the same."], "values": {"formation energy": -0.782}}, {"method": "r²SCAN", "program": "our DFT code", "values": {"formation energy": -0.794, "cohesive energy": 5.64}, "vCPU_hours": 0.067, "longest_run": "Our DFT code, r²SCAN single point (8 atoms, 1,024 k-points): 12 s on 4 vCPUs (Intel Xeon)", "notes_on_the_results": {"notes": ["Its formation energy is from ω-Ti (space group P6/mmm, lower in r²SCAN than its usual form), tetragonal In (space group I4/mmm) and graphite (space group P6_3/mmc)."]}}, {"method": "r²SCAN", "program": "VASP 6.6.1", "values": {"formation energy": -0.796, "cohesive energy": 5.63}, "notes_on_the_results": {"notes": ["Its formation energy is from ω-Ti (space group P6/mmm, lower in r²SCAN than its usual form), tetragonal In (space group I4/mmm) and graphite (space group P6_3/mmc)."]}}, {"method": "r²SCAN+D3", "program": "our DFT code", "values": {"formation energy": -0.806}, "vCPU_hours": 0.068, "longest_run": "Our DFT code, r²SCAN+D3 single point (8 atoms, 1,024 k-points): 12 s on 4 vCPUs (Intel Xeon)", "notes_on_the_results": {"notes": ["Its formation energy is from ω-Ti (space group P6/mmm; r²SCAN+D3 puts this form 22 meV per atom lower than hcp Ti), fcc In (space group Fm-3m, not its usual form) and graphite (space group P6_3/mmc)."]}}, {"method": "r²SCAN+D4", "program": "our DFT code", "values": {"formation energy": -0.812}, "vCPU_hours": 0.061, "longest_run": "Our DFT code, r²SCAN+D4 single point with band energies (8 atoms, 507 k-points, bands at 164 k-points): 11 s on 4 vCPUs (AMD EPYC)", "notes_on_the_results": {"notes": ["Its formation energy is from ω-Ti (space group P6/mmm; r²SCAN+D4 puts this form 18 meV per atom lower than hcp Ti), fcc In (space group Fm-3m, not its usual form) and graphite (space group P6_3/mmc)."]}}, {"method": "r²SCAN+rVV10", "program": "our DFT code", "values": {"formation energy": -0.815, "cohesive energy": 5.86}, "vCPU_hours": 0.11, "longest_run": "Our DFT code, r²SCAN+rVV10 single point (8 atoms, 128 k-points, spin-polarised): 9 s on 4 vCPUs (Intel Xeon)", "notes_on_the_results": {"notes": ["Its formation energy is from ω-Ti (space group P6/mmm, lower in r²SCAN+rVV10 than its usual form), fcc In (space group Fm-3m) and graphite (space group P6_3/mmc)."]}}, {"method": "SCAN", "program": "VASP 6.6.1", "values": {"formation energy": -0.814}, "notes_on_the_results": {"notes": ["Its formation energy is from ω-Ti (space group P6/mmm, ferrimagnetic in SCAN, unlike the real metal; SCAN puts this form 27 meV per atom lower than hcp Ti), tetragonal In (space group I4/mmm) and graphite (space group P6_3/mmc)."]}}], "hybrid functionals": [{"method": "HSE06", "program": "our DFT code", "values": {"formation energy": -0.79}, "vCPU_hours": 0.88, "longest_run": "Our DFT code, HSE06 relaxation (8 atoms, 128 k-points, 5 steps): 73 s on 16 vCPUs (AMD EPYC)", "notes_on_the_results": {"notes": ["Its formation energy is from ω-Ti (space group P6/mmm, ferrimagnetic in the lowest state that our search found in HSE06, unlike the real metal; HSE06 puts this form 38 meV per atom lower than hcp Ti), tetragonal In (space group I4/mmm) and graphite (space group P6_3/mmc)."]}}, {"method": "HSE06+D3", "program": "our DFT code", "values": {"formation energy": -0.839}, "vCPU_hours": 1.2, "longest_run": "Our DFT code, HSE06+D3 single point (8 atoms, 128 k-points, spin-polarised): 84 s on 16 vCPUs (AMD EPYC)", "notes_on_the_results": {"notes": ["Its formation energy is from ω-Ti (space group P6/mmm, ferrimagnetic in the lowest state that our search found in HSE06+D3, unlike the real metal; HSE06+D3 puts this form 37 meV per atom lower than hcp Ti), fcc In (space group Fm-3m, not its usual form) and graphite (space group P6_3/mmc)."]}}, {"method": "HSEsol", "program": "our DFT code", "values": {"formation energy": -0.843}, "vCPU_hours": 0.97, "longest_run": "Our DFT code, HSEsol relaxation (8 atoms, 128 k-points, 6 steps): 94 s on 16 vCPUs (AMD EPYC)", "notes_on_the_results": {"notes": ["Its formation energy is from ω-Ti (space group P6/mmm, ferrimagnetic in the lowest state that our search found in HSEsol, unlike the real metal; HSEsol puts this form 27 meV per atom lower than hcp Ti), tetragonal In (space group I4/mmm) and graphite (space group P6_3/mmc)."]}}, {"method": "r²SCAN0", "program": "our DFT code", "values": {"formation energy": -0.831}, "vCPU_hours": 1.2, "longest_run": "Our DFT code, r²SCAN0 relaxation (8 atoms, 128 k-points, 6 steps): 97 s on 16 vCPUs (AMD EPYC)", "notes_on_the_results": {"notes": ["Its formation energy is from ω-Ti (space group P6/mmm, ferrimagnetic in the lowest state that our search found in r²SCAN0, unlike the real metal; r²SCAN0 puts this form 99 meV per atom lower than hcp Ti), tetragonal In (space group I4/mmm) and graphite (space group P6_3/mmc)."]}}]}, "without_a_value": [{"methods": ["AM05 in VASP"], "why": "It ran, and gave no value of this that we count. Its report says: Elemental C couldn't be calculated in AM05, so there is no formation energy."}, {"methods": ["OFR2 in VASP"], "why": "Our set-up doesn't run it."}, {"methods": ["r²SCAN-L in VASP"], "why": "Our set-up doesn't run it."}]}